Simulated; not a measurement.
{"film": "amorphous In–Zn oxide (In:Zn = 5:1)", "defect": "one added O", "series": "Added O atoms in amorphous In–Zn oxide (In:Zn = 5:1), from site to site", "method": "Plane-wave PAW DFT in our DFT code, at the one k-point (¼, ¼, ¼) and at the film's own fixed lattice. r²SCAN found the structures, with the middle of a smooth cutoff at 330 eV in the searches and then at 540 eV. HSE06, DD-PBE0 and HISS are single points at those structures, at 510 eV. DD-PBE0 has 1/ε∞ = 0.244 of exact exchange, by the film's calculated ε∞, and HISS is a double range-separated hybrid. An even number of electrons was relaxed without spin, and then tested for a lower magnetic state in r²SCAN, but in the hybrids only at a peroxide's saddles with a narrow gap. \"HSE06, relaxed\" is no single point, but has each structure converged again in HSE06. At each charge DFT relaxed starting structures about the site. Where a first round of those gave a form of the wanted sort, with an even number of electrons, a learned potential proposed more. The lowest form of that sort was taken, which needn't be the lowest in the cell. Where hops were searched, it then settled, step by step, into any lower minimum that it reaches with its charge kept, either over less than 0.2 eV or, if that minimum is no hop away, by a way no higher than its lowest hop. The film wasn't annealed about it. At −2 the added O is an oxide ion like the rest, and is taken to be the one that is left over when all O are matched to the perfect film's sites by the least movement. At 0 two O are bonded, as a peroxide. The first starts lay within about 3.5 Å of the chosen O, and were followed wherever they relaxed to. The charge −1, which has one hole within 4.2 Å of the added O, was searched from their forms. A single hole counts as trapped if two atoms have at least 0.45 of its spin in r²SCAN, by Hirshfeld's moments. r²SCAN tends to spread a hole, and to distort the film too little about it. It may find none where a hybrid would, and the hybrids' single points may bind one too weakly. That, or a missed form, would make the correlation energy U too low. So a hole was also relaxed in HSE06 directly, with the metals pushed back from one O near the defect, and the spin set there. It began from r²SCAN's lowest minimum, or from the form with no hole, and r²SCAN's starts may include its result. In \"HSE06, relaxed\", levels and comparisons between sites take the lower of the two forms, unless that hole went over 4.2 Å away. Where it's over 0.1 eV the lower, those comparisons leave out the other methods' values that involve this charge, as a film's means always do. They leave out those values in every method where HSE06's hole didn't stay at the defect, and r²SCAN's lies over 0.2 eV above one that spread or went elsewhere. A formation energy has the Fermi level at the same method's conduction edge, counts O from ½O₂ at rest, and has Kumagai and Oba's correction for a charge's images. A level (q/q′) is the Fermi level at which those charges' lowest forms tie. Unless they say otherwise, levels are counted from the same method's conduction edge in the perfect cell, with its atoms at rest, so a positive one is in the band. The valence edge is that cell's highest filled level, and a level under it means that the holes would rather be in the band. Two charges' forms may lie at different places, and what is calculated from both then includes the energy of that move. The edges are from a 2×2×2 mesh through Γ. Electrons that spread over more than a quarter of the atoms are the band's, and give no value. Atoms' charges and spins, lengths and harmonic wavenumbers are r²SCAN's, the last with all but the defect's own atoms held. A free energy adds the ideal gases, those atoms' modes and an O₂'s spin states, less the chosen O's three modes for each O of the film that those atoms include or replace, and no other change in the film's vibrations or edges. To see whether the glass itself had relaxed, each of r²SCAN's forms was undone and relaxed, which can miss a gain. A form one hop away wasn't, and may include one. It's the end of a hop that was recorded, and others may end lower. In, Ga and Zn count as bonded to O, F or N within 2.65, 2.35 and 2.5 Å, and to Cl within 0.35 more. Two anions are bonded within 2.1 Å, or 2.3 with Cl. A metal's count of O leaves out an added O₂. Its bond to O is broken or made if it passes that length by 0.15 Å on both sides. Coordinates are in Å from the middle of the defect's anions, or from the O that has most of a lone hole, as are a form's distances to the chosen site and to other forms. The film's change leaves out any atom that is added or taken out, with its bonds.", "film's_making": "The film is modelled by 7 cubic, periodic and stoichiometric cells of 174 atoms, with no surface and no hydrogen of their own. A learned potential cooled each from a melt, at 30 K/ps from 1,900 to 700 K, at no pressure. Most compositions were cooled more slowly, but those like this one then tend to crystallise. 1 more of this film's cells was dropped for beginning to crystallise. r²SCAN relaxed the cells to zero pressure, though a cube keeps a shear stress of about 1 GPa, and aged them: it put a vacancy (neutral, and +2) or a proton at each O, or a hydride beside each metal atom, relaxed, undid that and relaxed again, and kept any form that was over 0.04 eV lower with no O–O or metal–metal bond. A wider search can still find lower ones. A sputtered or ALD film isn't made so, and its structure may differ.", "known_errors": "At 30 sites of ten such defects in three compositions, r²SCAN's search was repeated with up to twice the starts and other random shakes. Of their 55 forms, 51 kept their energy within 0.05 eV. The other four differed by 0.3 to 0.5 eV (20 to 35% of r²SCAN's mean gap), two each way, so a search can miss a lower form. In cells four times as large, relaxed again in r²SCAN at the lower cutoff and with no new search, 55 formation energies moved by 0.13 eV, and 39 levels by 0.12 (root mean squares; both about 9% of that gap). Those of charged added O, of two holes and of two trapped electrons moved by up to 0.5. At the same structures, 16 r²SCAN levels differed in VASP by 0.04 eV, and 47 formation energies by 0.08 (root mean squares; 3 and 6% of that gap). From each method's conduction edge, 27 two-electron levels of added O, and of N, F or Cl in an O's place, lay on average 0.60 eV higher in r²SCAN than in the RPA with G₀W₀'s edge, and 0.42 higher in HSE06 (20 and 14% of G₀W₀'s gap). DD-PBE0's and HISS's differed from the RPA's by 2 and 4% of it (root mean squares).", "lab_check": "No energy or level of this defect in an amorphous film was compared with a measurement, so those and their trends with composition are unchecked. We found no sound measured energy of a peroxide of In, Ga or Zn. In crystals, the enthalpies of making Li₂O₂, SrO₂ and BaO₂ from their metals' oxides and O₂ were compared with measured ones, at 298 K and with r²SCAN's harmonic modes. HSE06's were too high by 0.29 eV for each added O (a root mean square; 49% of their size), which misses our bar of 0.2 eV, DD-PBE0's by 49%, HISS's by 41% and r²SCAN's by 27%. HSE06's changes between metals were off by 17% of the measured changes, within our bar of 50%. HSE06's gap of amorphous InGaZnO₄ is 21% under measured ones, and DD-PBE0's and HISS's are 8 to 9% over.", "cell": {"atoms": "In60 Zn12 O102", "side_Å": 13.26, "film's_density_g/cm³": 6.63}, "site": "cell 7, site 101, an O that was chosen at random, apart from its cell's others", "cell's_gap_eV": {"r²SCAN": 0.7, "HSE06": 1.76, "DD-PBE0": 2.39, "HISS": 2.64, "HSE06, relaxed": 1.83}, "calculated_static_permittivity_in_the_correction": 15.4, "charges": [{"charge": "0", "starting_structures": "54", "it_is": "a peroxide ion", "bonds": ["O–O at 1.484 Å"], "its_anions": [{"atom": "O", "its_metals_(and_how_many_O_each_has)": "In at 2.13 Å (5 O), In at 2.21 Å (6 O)", "Bader_charge_e": -0.7}, {"atom": "O", "its_metals_(and_how_many_O_each_has)": "In at 2.14 Å (6 O), In at 2.33 Å (6 O), In at 2.63 Å (6 O)", "Bader_charge_e": -0.7}], "from_the_chosen_site_Å": 3.26, "film's_change": {"furthest_move": "O by 1.56 Å", "move_over_0.5_Å": "6 O, 1 Zn and 1 In", "bonds_broken": "7 In–O and 1 Zn–O", "bonds_made": "5 In–O and 1 Zn–O"}, "atoms_within_3.5_Å_xyz": "O 0.72 -0.05 -0.18; O -0.72 0.05 0.18; In -1.14 -2.02 -0.19; In 1.34 1.86 -0.92; In 1.78 -0.61 1.68; O 0.54 -2.28 1.39; In -1.22 1.54 1.90; O -0.54 2.14 -1.82; O 0.21 2.82 0.72; O 0.34 0.57 2.97; In -2.54 0.82 -1.55; O -1.22 -1.80 -2.37; O -2.56 2.04 0.19; O -3.24 -1.03 -0.77; O 2.81 1.30 1.62", "its_own_atoms'_wavenumbers_cm⁻¹": [867, 507, 466, 322, 272, 216], "formation_energy_eV": {"r²SCAN": 0.63, "HSE06": 0.94, "DD-PBE0": 0.93, "HISS": 1.02, "HSE06, relaxed": 0.89}, "to_add_for_a_free_energy_eV": {"against": "0.2 bar of O₂", "100 °C": 0.38}}, {"charge": "−1", "starting_structures": "16, of which 5 trapped their charge on other atoms and 4 spread the hole over many atoms", "its_anions": [{"atom": "O", "its_metals_(and_how_many_O_each_has)": "In at 2.18 Å (6 O), In at 2.27 Å (6 O), Zn at 2.32 Å (5 O), In at 2.46 Å (6 O), In at 2.48 Å (6 O)", "Bader_charge_e": -1.04, "spin": 0.46}], "atoms_with_at_least_0.1_of_the_hole's_spin": [{"atom": "O", "its_metals_(and_how_many_O_each_has)": "In at 2.18 Å (6 O), In at 2.27 Å (6 O), Zn at 2.32 Å (5 O), In at 2.46 Å (6 O), In at 2.48 Å (6 O)", "Bader_charge_e": -1.04, "spin": 0.46, "is_the_defect's_own_atom": true}, {"atom": "O", "its_metals_(and_how_many_O_each_has)": "In at 2.10 Å (6 O), In at 2.10 Å (5 O), In at 2.17 Å (6 O)", "Bader_charge_e": -1.07, "spin": 0.38, "from_the_first_Å": 2.28, "is_the_defect's_own_atom": false}], "from_the_chosen_site_Å": 4.68, "film's_change": {"furthest_move": "In by 1.12 Å", "move_over_0.5_Å": "1 In, 2 Zn and 7 O", "bonds_broken": "3 In–O and 4 Zn–O", "bonds_made": "3 In–O and 2 Zn–O"}, "atoms_within_3.5_Å_xyz": "O 0.00 0.00 0.00; In -1.64 0.65 1.28; In -0.62 1.31 -1.75; O 0.05 -0.71 -2.17; Zn 1.11 -1.12 1.70; In 1.20 1.83 1.13; In 1.97 -0.76 -1.31; O 2.48 0.15 0.65; O 0.23 0.38 2.56; O -2.61 0.86 -0.95; O 0.88 2.65 -0.81; O -0.91 2.61 1.23; O -2.73 -1.18 1.05; O 0.02 -2.85 1.42", "formation_energy_eV": {"r²SCAN": 0.68, "HSE06": 1.04, "DD-PBE0": 0.75, "HISS": 0.7, "HSE06, relaxed": 0.97}, "of_which_the_images'_correction_in_r²SCAN_eV": 0.09, "the_hole_as_it_relaxed_in_HSE06_directly,_with_that_method's_lengths_and_spins": {"its_anions": [{"atom": "O", "its_metals_(and_how_many_O_each_has)": "In at 2.17 Å (6 O), In at 2.26 Å (6 O), Zn at 2.31 Å (5 O), In at 2.47 Å (6 O), In at 2.55 Å (6 O)", "spin": 0.51}], "atoms_with_at_least_0.1_of_the_hole's_spin": [{"atom": "O", "its_metals_(and_how_many_O_each_has)": "In at 2.17 Å (6 O), In at 2.26 Å (6 O), Zn at 2.31 Å (5 O), In at 2.47 Å (6 O), In at 2.55 Å (6 O)", "spin": 0.51, "is_the_defect's_own_atom": true}, {"atom": "O", "its_metals_(and_how_many_O_each_has)": "In at 2.09 Å (6 O), In at 2.10 Å (5 O), In at 2.17 Å (6 O)", "spin": 0.38, "from_the_first_Å": 2.23, "is_the_defect's_own_atom": false}], "from_the_chosen_site_Å": 4.68, "from_the_other_charges'_forms_Å": {"0": 7.4, "−2": 0.2}, "film's_change": {"furthest_move": "In by 1.06 Å", "move_over_0.5_Å": "2 In, 2 Zn and 5 O", "bonds_broken": "5 In–O and 4 Zn–O", "bonds_made": "2 In–O and 2 Zn–O"}, "formation_energy_eV": {"HSE06, relaxed": 0.97}}}, {"charge": "−2", "starting_structures": "39", "it_is": "an oxide ion", "its_anions": [{"atom": "O", "its_metals_(and_how_many_O_each_has)": "In at 2.12 Å (5 O), In at 2.15 Å (6 O), In at 2.21 Å (6 O), Zn at 2.46 Å (5 O), In at 2.48 Å (6 O)", "Bader_charge_e": -1.29}], "from_the_chosen_site_Å": 4.47, "film's_change": {"furthest_move": "O by 0.86 Å", "move_over_0.5_Å": "6 O, 1 In and 2 Zn", "bonds_broken": "3 In–O and 3 Zn–O", "bonds_made": "1 In–O and 2 Zn–O"}, "atoms_within_3.5_Å_xyz": "O 0.00 0.00 0.00; In -1.49 0.36 1.47; In -0.68 0.95 -1.80; In 1.19 1.57 1.00; Zn 1.18 -1.34 1.69; In 1.82 -1.00 -1.35; O 2.50 -0.12 0.59; O 0.09 -0.96 -2.45; O 0.30 0.10 2.66; O 0.87 2.51 -0.87; O -0.93 2.37 1.24; O -2.73 0.60 -1.21; O -2.64 -1.38 1.00; O 0.06 -3.06 1.35", "its_own_atoms'_wavenumbers_cm⁻¹": [514, 426, 360], "formation_energy_eV": {"r²SCAN": 0.2, "HSE06": 0.18, "DD-PBE0": -0.39, "HISS": -0.78, "HSE06, relaxed": 0.07}, "of_which_the_images'_correction_in_r²SCAN_eV": 0.38, "to_add_for_a_free_energy_eV": {"against": "0.2 bar of O₂"}}], "between_the_charges'_forms_in_r²SCAN_Å": {"0 and −1": 7.3, "0 and −2": 7.2, "−1 and −2": 0.2}, "levels_from_the_conduction_edge_eV": {"(0/−2)": {"r²SCAN": -0.21, "HSE06": -0.38, "DD-PBE0": -0.66, "HISS": -0.9, "HSE06, relaxed": -0.41}, "(0/−1)": {"r²SCAN": 0.05, "HSE06": 0.1, "DD-PBE0": -0.18, "HISS": -0.32, "HSE06, relaxed": 0.07}, "(−1/−2)": {"r²SCAN": -0.48, "HSE06": -0.87, "DD-PBE0": -1.15, "HISS": -1.47, "HSE06, relaxed": -0.9}}, "those_levels_over_the_valence_edge_eV": {"(0/−2)": {"r²SCAN": 0.48, "HSE06": 1.38, "DD-PBE0": 1.73, "HISS": 1.74, "HSE06, relaxed": 1.42}, "(0/−1)": {"r²SCAN": 0.75, "HSE06": 1.86, "DD-PBE0": 2.21, "HISS": 2.31, "HSE06, relaxed": 1.91}, "(−1/−2)": {"r²SCAN": 0.22, "HSE06": 0.89, "DD-PBE0": 1.24, "HISS": 1.16, "HSE06, relaxed": 0.94}}, "correlation_energy_U,_the_second_electron's_level_less_the_first's_eV": {"r²SCAN": -0.52, "HSE06": -0.97, "DD-PBE0": -0.97, "HISS": -1.15, "HSE06, relaxed": -0.97}, "stablest_of_these_charges_at_the_conduction_edge,_before_any_hop": {"r²SCAN": "−2", "HSE06": "−2", "DD-PBE0": "−2", "HISS": "−2", "HSE06, relaxed": "−2"}, "those_methods_agree_on_it": true, "notes": ["At charge −2, this is the form into which it settled while its hops were searched, 0.13 eV under the first search's lowest in r²SCAN.", "At charge −1, the film doesn't go back once the defect is undone, but in r²SCAN stays 0.07 eV over where it began.", "At charge −2, the film doesn't go back once the defect is undone, but in r²SCAN stays 0.12 eV over where it began."], "note_on_the_runs": "A run of rough relaxations has up to four, with the time of all and the steps of the longest.", "run_times": ["rough r²SCAN relaxations of a search, in our DFT code, 50 runs (174 to 175 atoms): 142 to 1,281 s each on 4 vCPUs (AMD EPYC, Intel Xeon).", "relaxations with a learned potential, and not DFT, 2 runs (175 atoms): 6 to 12 s each on one shared H100.", "r²SCAN relaxation and single point, in our DFT code, 8 runs (174 to 175 atoms): 170 to 546 s each on 8 vCPUs (AMD EPYC, Intel Xeon).", "single points in HSE06, DD-PBE0, HISS, with the search for lower states, in our DFT code, 5 runs (175 atoms): 41 to 147 s each on one H100.", "HSE06 relaxation and single point, in our DFT code, 7 runs (175 atoms): 23 to 68 s each on one H100.", "r²SCAN force constants by finite differences, in our DFT code, 4 runs (174 to 175 atoms): 243 to 594 s each on 8 vCPUs (AMD EPYC, Intel Xeon).", "the molecule O₂ in each method, in our DFT code (2 atoms): 76 s on one H200.", "rough r²SCAN relaxations of a search, in our DFT code (174 atoms): 8 s on one H200.", "r²SCAN relaxation and single point, in our DFT code (174 atoms): 17 s on one H200.", "single points in HSE06, DD-PBE0, HISS, with the search for lower states, in our DFT code (174 atoms): 43 s on one H200.", "HSE06 relaxation and single point, in our DFT code (174 atoms): 25 s on one H200.", "single points in r²SCAN, HSE06, DD-PBE0, HISS, with the search for lower states, in our DFT code (174 atoms): 135 s on one H200.", "single points in HSE06, with the search for lower states, in our DFT code (174 atoms): 39 s on one H200."]}